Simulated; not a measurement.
{"formula": "VPt6In", "space_group": "P4/mmm", "property": "altermagnetism and spin splitting", "method": {"name": "r²SCAN", "program": "dft", "known_error": "Its classing of a given order agreed with a second analysis for all 137 antiferromagnets in our tests, so it is as sure as the calculated order and structure."}, "notes": ["The values leave out spin–orbit coupling.", "The remaining notes are on the crystal's structure and ground state.", "r²SCAN can give a metal moments that are too large, or that the real one lacks, and can choose the wrong order."], "caution": "The crystal's structure or ground state is in some doubt; see the notes after the results.", "structure": {"cell": {"a": 3.947, "c": 7.94}, "sites": [["V", "1a", 0, 0, 0], ["Pt", "1c", 0.5, 0.5, 0], ["Pt", "1d", 0.5, 0.5, 0.5], ["Pt", "4i", 0, 0.5, 0.2372], ["In", "1b", 0, 0, 0.5]], "relaxed_in": "r²SCAN", "starting_structure": "a calculated one from the Alexandria database"}, "values": {"is_altermagnet": false, "largest_spin_moment_within_a_sphere_μB": 1.37}, "ground_state": {"method": "r²SCAN", "program": "dft", "energy_above_hull_meV_per_atom": 0, "magnetic_order": "antiferromagnetic", "kind_of_order_is_decided_in_this_method": false}, "notes_on_the_results": {"notes": ["In the calculated order, spins are parallel out to 7.89 Å, and opposed in all of the V–V pairs at 7.94 Å and in none at 8.83 Å. The real crystal's pattern can be another.", "It isn't an altermagnet, since a translation takes one spin's atoms to the other's, which makes the two spins' bands the same at every k-point. None of the orders that were searched is one.", "The remaining notes are on the crystal's structure and ground state.", "The magnetic order is undecided, since the lowest states are too close to rank with confidence."]}}